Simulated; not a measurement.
{"series": "Na on Si's site in 4H-SiC, at each charge, as a scatterer of heat", "what_changes": "the charge", "about": "These values are gathered from the members' own records, and the series may have further members that aren't given here. A pair of members is compared in the methods that have both. The methods disagree on it if two put it in opposite orders, each by more than any stated margin, and it's otherwise too close to tell if one is within that margin. Signs are counted likewise. A percentage is null where the mean size is within the margin. Agreement between methods doesn't show that they're right.", "quantities": [{"quantity": "the thermal resistivity that 1e20 defects per cm³ add at 300 K, in m K/kW", "methods_and_checks": ["Each value is from VASP's force constants in that method, our T-matrix for one defect, and phono3py's Boltzmann equation, with our own sum over the three lowest branches. HSE06 and PBEsol take part of their force constants from r²SCAN, so the three aren't independent. Scattering by free carriers is left out, and for dopants that give them the measured added resistivity is typically four times r²SCAN's. For other impurities r²SCAN's is typically off by a factor of 1.6, either way. Both missed our pass mark of 1.5. Defects nearly always lower the conductivity, so the tally of signs says little here."], "members": [{"member": "a charge of 0", "note": "It's at 2a (0, 0, 0).", "r²SCAN": 3.61, "HSE06": 3.64, "PBEsol": 3.91}, {"member": "a charge of −3", "note": "It's at 2a (0, 0, 0).", "r²SCAN": 2.33, "HSE06": 2.32, "PBEsol": 2.55}], "agreement": {"all methods": {"on_each_member's_sign": {"agree": 2, "disagree": 0}, "on_each_pair's_order": {"agree": 1, "disagree": 0}}, "HSE06 against r²SCAN": {"on_each_member's_sign": {"agree": 2, "disagree": 0}, "on_each_pair's_order": {"agree": 1, "disagree": 0}, "mean_difference": 0.01, "mean_absolute_difference_as_percent_of_the_mean_size": 0.7, "mean_absolute_difference_in_changes_between_members_as_percent_of_their_mean_size": 3.1}, "PBEsol against r²SCAN": {"on_each_member's_sign": {"agree": 2, "disagree": 0}, "on_each_pair's_order": {"agree": 1, "disagree": 0}, "mean_difference": 0.26, "mean_absolute_difference_as_percent_of_the_mean_size": 8.8, "mean_absolute_difference_in_changes_between_members_as_percent_of_their_mean_size": 6.3}}}, {"quantity": "the fall in the conductivity, as a mean over directions, at 300 K with 1e20 defects per cm³, in per cent", "methods_and_checks": ["Each value is from VASP's force constants in that method, our T-matrix for one defect, and phono3py's Boltzmann equation, with our own sum over the three lowest branches. HSE06 and PBEsol take part of their force constants from r²SCAN, so the three aren't independent. Scattering by free carriers is left out, and for dopants that give them the measured added resistivity is typically four times r²SCAN's. For other impurities r²SCAN's is typically off by a factor of 1.6, either way. Both missed our pass mark of 1.5. Defects nearly always lower the conductivity, so the tally of signs says little here."], "members": [{"member": "a charge of 0", "note": "It's at 2a (0, 0, 0).", "r²SCAN": 59.8, "HSE06": 62.3, "PBEsol": 61.8}, {"member": "a charge of −3", "note": "It's at 2a (0, 0, 0).", "r²SCAN": 49.0, "HSE06": 51.3, "PBEsol": 51.4}], "agreement": {"margin": 1.0, "all methods": {"on_each_member's_sign": {"agree": 2, "disagree": 0}, "on_each_pair's_order": {"agree": 1, "disagree": 0}}, "HSE06 against r²SCAN": {"on_each_member's_sign": {"agree": 2, "disagree": 0}, "on_each_pair's_order": {"agree": 1, "disagree": 0}, "mean_difference": 2.4, "mean_absolute_difference_as_percent_of_the_mean_size": 4.4, "mean_absolute_difference_in_changes_between_members_as_percent_of_their_mean_size": 1.9}, "PBEsol against r²SCAN": {"on_each_member's_sign": {"agree": 2, "disagree": 0}, "on_each_pair's_order": {"agree": 1, "disagree": 0}, "mean_difference": 2.2, "mean_absolute_difference_as_percent_of_the_mean_size": 4.0, "mean_absolute_difference_in_changes_between_members_as_percent_of_their_mean_size": 3.7}}}, {"quantity": "the guest's mean stiffness against being moved alone, as a change in per cent from that of the atom that it replaces", "methods_and_checks": ["Each value is from VASP's force constants in that method, our T-matrix for one defect, and phono3py's Boltzmann equation, with our own sum over the three lowest branches. HSE06 and PBEsol take part of their force constants from r²SCAN, so the three aren't independent. Scattering by free carriers is left out, and for dopants that give them the measured added resistivity is typically four times r²SCAN's. For other impurities r²SCAN's is typically off by a factor of 1.6, either way. Both missed our pass mark of 1.5."], "members": [{"member": "a charge of 0", "note": "It's at 2a (0, 0, 0).", "r²SCAN": -70.0, "HSE06": -71.0, "PBEsol": -70.0}, {"member": "a charge of −3", "note": "It's at 2a (0, 0, 0).", "r²SCAN": -61.0, "HSE06": -62.0, "PBEsol": -62.0}], "agreement": {"margin": 2.0, "all methods": {"on_each_member's_sign": {"agree": 2, "disagree": 0}, "on_each_pair's_order": {"agree": 1, "disagree": 0}}, "HSE06 against r²SCAN": {"on_each_member's_sign": {"agree": 2, "disagree": 0}, "on_each_pair's_order": {"agree": 1, "disagree": 0}, "mean_difference": -1.0, "mean_absolute_difference_as_percent_of_the_mean_size": 1.5, "mean_absolute_difference_in_changes_between_members_as_percent_of_their_mean_size": 0.0}, "PBEsol against r²SCAN": {"on_each_member's_sign": {"agree": 2, "disagree": 0}, "on_each_pair's_order": {"agree": 1, "disagree": 0}, "mean_difference": -0.5, "mean_absolute_difference_as_percent_of_the_mean_size": 0.8, "mean_absolute_difference_in_changes_between_members_as_percent_of_their_mean_size": 11.1}}}]}